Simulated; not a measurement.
{"formula": "BaCa2Au2", "space_group": "Cmc2_1", "property": "Bader charges", "method": {"name": "r²SCAN, with Bader's analysis of the density", "program": "our DFT code", "known_error": "In our tests on over 100 crystals, our DFT code's and VASP's mean charges of an element differed by 0.01 e in the median, and by about 0.3 e at most, in perchlorates, where our DFT code's match a calculation with all the electrons."}, "notes": ["Sites are numbered by element in the order of the structure's list, and are given only where an element's atoms differ by 0.05 e or more.", "A Bader charge is not an oxidation state: in a salt it's usually smaller, and in an alloy it also counts how the atoms share the space.", "Our own script averages the atoms' charges, and gives any maximum of the density on a bond between two like atoms of a non-metal or metalloid to those atoms.", "Electrons between the atoms, as in an electride, count as an atom's unless the density has a maximum there.", "The values leave out spin–orbit coupling."], "structure": {"cell": {"a": 4.383, "b": 14.89, "c": 9.703}, "sites": [["Ba", "4a", 0, 0.0996, 0], ["Ca", "4a", 0, 0.1803, 0.369], ["Ca", "4a", 0, 0.3895, 0.1474], ["Au", "4a", 0, 0.2494, 0.6715], ["Au", "4a", 0, 0.4549, 0.8442]], "relaxed_in": "r²SCAN", "starting_structure": "a calculated one from the Alexandria database"}, "values": {"mean_charges_e": {"Ba": 1.17, "Ca": 1.29, "Au": -1.88}, "charges_of_unlike_sites_e": {"Au1": -1.99, "Au2": -1.77}, "mean_basin_volumes_Å3": {"Ba": 32.0, "Ca": 16.9, "Au": 46.3}}, "ground_state": {"method": "r²SCAN", "program": "our DFT code", "energy_above_hull_meV_per_atom": 49, "magnetic_order": "none"}, "run_times": {"this_property": ["Our DFT code, r²SCAN single point with Bader charges (10 atoms, 288 k-points): 59 s on 4 vCPUs (AMD EPYC)."]}}